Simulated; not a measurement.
{"formula": "BaSO4", "space_group": "Pnma", "property": "point defect", "of": {"defect": "Y on Ba's site"}, "method": {"name": "r²SCAN supercell at one k-point, searched from several starting structures in PBEsol, relaxed in VASP, given its energies by single points in our DFT code, corrected for its size, and set against HSE06's band edges", "program": "VASP 6.6.1 for the supercells' structures, with our DFT code for their energies, our DFT code for the band edges and the permittivity, and pydefect 0.10.1 for the correction", "known_error": "Twenty donors' levels were 0.15 eV from measured ones on average, but the seven deeper than 0.1 eV were 0.4 off and the worst 1.4; formation energies were 0.5 eV off for Schottky and Frenkel pairs, nearly all in halides, and a like calculation of neutral oxygen vacancies was 0.8 eV off. All those tests but the oxygen vacancies' had VASP's energies for the supercells, and not our DFT code's. The cells weren't relaxed again in our DFT code, which would usually change the energies only slightly."}, "notes": ["Charges from +1 to −3 were calculated, in a supercell of 96 atoms whose images lie 11.4 Å apart. There, at one mean-value k-point, away from Γ, VASP relaxed 22 defect structures with PBEsol, and then, with r²SCAN, the best at each charge that the defect held. A relaxation stops, often at its first step in the second functional, once it is predicted to gain under 4 meV more in the first or 8 meV in the second, and that gain is counted. One that runs out of steps may have up to 50 meV left. The size correction (after Kumagai and Oba) uses a static permittivity of 8.5 to 16.0 by axis.", "The remaining notes are on the crystal's structure and ground state.", "The gap in r²SCAN is typically 20 to 30% too narrow, by our tests."], "caution": "Some of these results are doubtful; see the notes after them.", "structure": {"cell": {"a": 8.905, "b": 5.454, "c": 7.177}, "sites": [["Ba", "4c", 0.1845, 0.25, 0.1578], ["S", "4c", 0.0635, 0.25, 0.6906], ["O", "4c", 0.1851, 0.25, 0.5502], ["O", "4c", 0.4135, 0.25, 0.8941], ["O", "8d", 0.0807, 0.0291, 0.8115]], "relaxed_in": "r²SCAN", "starting_structure": "a measured one from the Crystallography Open Database"}, "values": {"host_band_gap_eV": 8.12, "stable_charges": [1, -1, -3], "transition_levels": [{"charges": "+1/-1", "above_valence_band_eV": 4.91, "below_conduction_band_eV": 3.21}, {"charges": "-1/-3", "above_valence_band_eV": 5.83, "below_conduction_band_eV": 2.29}], "formation_energy_with_fermi_level_at_valence_band_top_eV": {"+1": -2.55, "-1": 7.28, "-3": 18.94}, "formation_energy_with_fermi_level_in_mid_gap_eV": 1.51, "growth_for_these_energies": {"favours_the_defect": "most", "chemical_potentials_from_elements_at_0_K_eV": {"Y": -6.83, "Ba": -6.12}, "in_equilibrium_with": ["elemental S", "solid Y₂(SO₄)₃ from the Materials Project", "solid Y₂O₂(SO₄) (structure by analogy)"]}}, "ground_state": {"method": "r²SCAN", "program": "our DFT code", "energy_above_hull_meV_per_atom": 0, "magnetic_order": "none"}, "notes_on_the_results": {"notes": ["Aligned by the mean electrostatic potential, HSE06's valence-band top lies 0.84 eV below r²SCAN's, and its conduction-band bottom 0.32 eV above r²SCAN's, whose gap is 6.96 eV with the supercell's settings. Unless it is said below, a deep level stays put while those edges move, so its depth changes by that edge's shift.", "The formation energies and levels are from single points in our DFT code with r²SCAN, at the same k-point, on the structures that VASP relaxed: the perfect cell's and the defect's at charges of +1, 0, −1, −2 and −3. The elements' energies are our DFT code's too, as the chemical potentials are. The structures, the spins and the orbitals that decide which states count are VASP's. So are r²SCAN's own gap and band edges above, and the energy by which the perfect crystal traps a carrier, which therefore compares only roughly with the energies here.", "The level (+1/−1) takes more than one electron at once (negative U), and there the charge 0 lies 1.41 eV higher. The level (−1/−3) takes more than one electron at once (negative U), and there the charge −2 lies 1.11 eV higher.", "At a charge of +1, it has 9 O at 2.39 to 3.35 Å, where Ba had 12 O at 2.78 to 3.33 Å (of which 3 O are now 3.33 to 3.75 Å away), and lies 0.3 Å off the site. At a charge of −1, it has 7 O at 1.95 to 2.90 Å, where Ba had 12 O at 2.78 to 3.33 Å (of which 5 O are now 3.13 to 3.85 Å away), and lies 0.5 Å off the site, and one O atom has moved 1.2 Å off its site. At a charge of −3, it has 6 O at 2.03 to 2.96 Å, where Ba had 12 O at 2.78 to 3.33 Å (of which 6 O are now 3.33 to 4.51 Å away), and lies 1.3 Å off the site, and 4 O atoms have moved 0.8 to 1.0 Å off their sites.", "At a charge of −1 and −3 at least one starting structure didn't settle, or rearranged the whole cell, and is left out.", "With the Fermi level at the valence-band top, the formation energy is 3.78 eV at a charge of 0 and 14.22 eV at −2. By these runs those charges are never stable.", "O₂ is taken as no richer than at 1000 K and 1 bar, and all else is at 0 K. With the Fermi level less than 2.55 eV above the valence-band top, or less than 1.81 eV below the conduction-band bottom, its energy is below zero, so it would form until it had pushed the Fermi level back.", "The size correction reaches 1.5 eV, so the energy at a charge of −3 is less sure. By this method, the last electron at a charge of −3 is bound hardly more deeply, if at all, than one that traps itself in the perfect crystal, which gains 2.20 eV with its self-interaction avoided. So it may belong or pass to the host, and that charge may not be stable. This Y has its usual valence at a charge of +1, so at −1 and −3 the last electrons may be trapped on the host's atoms beside it. Only the nearest neighbours are listed, so longer bonds may be left out. Where Y has a partly filled d shell, its levels are less sure, since r²SCAN misplaces such a shell. HSE06 often makes so wide a gap too narrow, by a few tenths of an eV or, in the widest, by over 2 eV, so levels may lie further from one edge or both than is given, and one just inside the true gap may be missed. The edges' error also passes into the formation energies of charged states, and of those with a shallow or localised carrier.", "The remaining notes are on the crystal's structure and ground state.", "Learned potentials relaxed some other structures of this formula and put them higher, and DFT didn't calculate them, so one may still be lower."]}, "run_times": {"this_property": ["Our DFT code, r²SCAN single point, 7 runs: from 12 s (24 atoms, 36 k-points) to 1.9 min (96 atoms, 1 k-point, spin-polarised, charged cell) on 4 vCPUs, summing to 6.5 min.", "Our DFT code, HSE06 single point with band energies (24 atoms, 16 k-points, bands at 2 k-points): 74 s on 16 vCPUs (AMD EPYC).", "Our DFT code, r²SCAN single point with band energies (24 atoms, 64 k-points, bands at 4 k-points): 21 s on 4 vCPUs (AMD EPYC).", "Our DFT code, r²SCAN DFPT Γ-point phonons, permittivity and Born charges with their ground state (24 atoms, 36 k-points, further k-points of its own for the field's response): 50 s on 16 vCPUs (AMD EPYC).", "pydefect, finite-size charge corrections, 21 runs: 2 to 6 s each on 4 vCPUs, summing to 57 s.", "Its runs, timed or not, include those on the perfect crystal, and any on an element, but not those behind its hull of competing phases."]}}